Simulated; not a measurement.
{"formula": "HfCuGe", "space_group": "I4/mmm", "property": "phonon-limited electrical resistivity", "method": {"name": "Harmonic phonons and their coupling to the electrons by linear response in r²SCAN, without spin–orbit coupling, and then the Boltzmann equation, whose result our own script scales to the converged plasma energy", "program": "dft", "known_error": "In our tests it gave 0.35 to 1.6 times the measured resistivities of 37 compounds, and typically 0.85 times."}, "notes": ["The mesh of phonons stands for a supercell 11 Å wide. The electrons' smearing of 0.4 eV, with which the phonons were calculated, can hide a weak charge-density wave. For the sums over the Fermi surface, the phonons and their coupling were interpolated onto a much denser mesh.", "The resistivity that is given without an axis is the inverse of the conductivity's mean over directions, the mean free path is a mean too, and the plasma energy a root mean square.", "In our tests on 20 superconductors, λ in r²SCAN was typically 1.5 times the value inferred from experiment."], "caution": "Some of these results are doubtful; see the notes after them.", "structure": {"cell": {"a": 3.766, "c": 13.452}, "sites": [["Hf", "4e", 0, 0, 0.1692], ["Cu", "4c", 0, 0.5, 0], ["Ge", "4e", 0, 0, 0.3728]], "relaxed_in": "r²SCAN", "starting_structure": "a calculated one from the Materials Project"}, "values": {"resistivity_300K_microohm_cm": 12, "resistivity_by_axis_300K_microohm_cm": {"a": 11, "c": 14}, "resistivity_rise_300K_percent_per_K": 0.36, "resistivity_77K_microohm_cm": 1.9, "resistivity_of_8nm_wire_along_best_of_three_axes_300K_microohm_cm": 29, "current_weighted_mean_free_path_300K_nm": 16, "drude_lifetime_300K_fs": 22, "electronic_thermal_conductivity_by_wiedemann_franz_300K_W_per_m_K": 61, "plasma_energy_eV": 4.4, "plasma_energy_by_axis_eV": {"a": 4.6, "c": 3.9}, "root_mean_square_fermi_speed_1e6_m_per_s": 0.7, "states_of_both_spins_at_fermi_level_per_eV_per_atom": 0.24, "electron_phonon_coupling_lambda": 0.18, "transport_electron_phonon_coupling": 0.2, "phonon_energy_below_which_half_of_the_transport_coupling_lies_meV": 15, "phonon_energy_below_which_half_of_the_resistivity_at_77K_lies_meV": 14}, "ground_state": {"method": "r²SCAN", "program": "dft", "energy_above_hull_meV_per_atom": 0, "magnetic_order": "none"}, "notes_on_the_results": {"notes": ["In μΩ cm, the resistivity is 1207 times the transport coupling, λ_tr, over the square of the plasma energy in eV, times 0.96 for how fully 300 K excites the phonons, and times 1.00 for the rest: the current favours the states that scatter least, and the bands change within kT of the Fermi level. The rise with temperature and the value at 77 K are by Ziman's formula, which at 77 K lay 10 to 80% above the full Boltzmann equation in our tests.", "The wire is a square one along a, the best of three directions at right angles, whose walls scatter every electron diffusely. Wires in other directions may differ: in our two tests on cubic metals, they gave up to 7% more in NiAl, and about twice as much in ReO₃.", "The mean free path isn't scaled to the converged plasma energy, and its convergence with the mesh for the Fermi surface wasn't checked. With an eighth of the points on the mesh for the Fermi surface, the resistivity comes out 1% lower, and the wire's differs by 1%. The full mesh's density of states is within 3% of the converged one. The phonons' own mesh wasn't refined. The phonons were calculated directly at none of the wavevectors that would double the primitive cell, so an instability there could be missed."]}, "run_times": {"this_property": ["r²SCAN single point, 2 runs (6 atoms): 8 s (100 k-points) and 15 s (1,125 k-points) on 4 vCPUs (AMD EPYC).", "r²SCAN relaxation (6 atoms, 400 k-points, 2 steps): 9 s on 4 vCPUs (AMD EPYC).", "r²SCAN DFPT electron–phonon coupling with its ground state, Boltzmann resistivity and Eliashberg equations (6 atoms, 9×9×9 k-mesh, 3×3×3 q-mesh, 22×22×22 fine k- and q-mesh): 99 min on 60 vCPUs (Intel Xeon).", "Together these used 99 vCPU-hours."]}}